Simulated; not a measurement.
{"formula": "C4H3KN2O2S", "space_group": "P2/c", "property": "relaxed structure and formation energy", "method": {"name": "r²SCAN+rVV10", "program": "dft", "known_error": "On molecular and organic crystals with hydrogen in our tests, none with a Hubbard U, it put 14 formation energies 0.1 eV per atom below their measured enthalpies, and made volumes 5% too small, on average. Its competing phases and elements may have used one too. Put on one zero, their energies agreed within 0.13 meV per atom in nine of ten, but about one magnetic run in fifty ended in another state."}, "notes": ["The hull is built from a list of measured and predicted phases of these elements, in the same method. Most of those were relaxed by a learned potential and then loosely by DFT, which in a few left the potential's cell as it was.", "The formation energy leaves out zero-point energy, which matters with so much hydrogen, and in our tests those of compounds rich in N–H bonds lay 0.06 to 0.19 eV per atom below their measured enthalpies.", "An organic compound can lie far above the hull and still keep, since its bonds change only over high barriers.", "The groups are judged by their atoms' distances, and leave out bonds to metals.", "A label such as K1 counts that element's sites, in the structure's order.", "The formation energy is relative to bcc K, graphite, O₂ molecules, N₂ molecules, H₂ molecules and orthorhombic S₈.", "Our list of phases has no other structure of this formula, so none was compared.", "The gap in r²SCAN+rVV10 is typically 20 to 30% too narrow, by our tests."], "values": {"formation_energy_eV_per_atom": -0.609, "energy_above_hull_meV_per_atom": 85, "cohesive_energy_eV_per_atom": 5.0, "band_gap_eV": 3.39, "gap_is_direct": true, "least_direct_gap_eV": 3.39, "density_g_per_cm3": 2.0, "volume_Å3_per_atom": 11.63, "magnetic_order": "none", "covalent_groups_of_non_metals_per_formula_unit": {"C4H3N2O2S": 1}, "dimensions_of_bonding": 3, "is_polar": false, "nearest_neighbours_Å": {"N–H": 1.03, "C–H": 1.08, "C–O": 1.26, "C–N": 1.35, "C–S": 1.68, "K–O": 2.72}, "neighbours": {"K1": "4 O (2 at 2.73 and 2 at 2.78 Å), 4 C (2 at 3.14 and 2 at 3.36 Å) and 2 S at 3.21 Å [2 more C at 3.68 Å]", "K2": "4 O (2 at 2.72 and 2 at 2.98 Å) and 2 S at 3.21 Å [2 more S at 3.66 Å]", "C1 and C4": "1 O at 1.26 Å, 1 N at 1.40 Å and 1 C at 1.40 Å", "C2": "1 H at 1.08 Å, 2 C at 1.40 Å (C–C–C 121°) and 1 K at 3.36 Å", "C3": "2 N at 1.35 Å (117° apart) and 1 S at 1.68 Å", "O1 and O2": "1 C at 1.26 Å and 2 K at 2.72 to 2.98 Å", "N1 and N2": "1 H at 1.03 to 1.04 Å and 2 C at 1.35 to 1.40 Å (C–N–C 124 to 125°)", "H1 and H3": "1 N at 1.03 to 1.04 Å, facing 1 O at 1.76 to 1.78 Å (N–H···O 174 to 178°)", "H2": "1 C at 1.08 Å", "S": "1 C at 1.68 Å and 2 K at 3.21 Å"}, "shortest_distances_of_other_pairs_Å": {"K–K": 3.77}, "lowest_mixture_of_other_formulas": [{"formula": "C3H6N6", "space_group": "P2_1/c", "share_of_atoms": 0.321, "formation_energy_eV_per_atom": -0.23}, {"formula": "K2SO4", "space_group": "Pnma", "share_of_atoms": 0.269, "formation_energy_eV_per_atom": -2.098, "structure_is_from": "the Materials Project"}, {"formula": "C", "share_of_atoms": 0.244}, {"formula": "(NH4)2S5", "space_group": "P2_1/c", "share_of_atoms": 0.096, "formation_energy_eV_per_atom": -0.3, "structure_is_from": "the Materials Project"}, {"formula": "(NH4)2S", "space_group": "Fm-3m", "share_of_atoms": 0.07, "formation_energy_eV_per_atom": -0.377, "structure_is_from": "OQMD"}], "energy_above_that_mixture_meV_per_atom": 85}, "measured": ["Measured at an unlisted temperature: a = 11.232 Å, b = 3.869 Å, c = 14.557 Å and β = 97.45° (Journal of Structural Chemistry, 2013; COD 1529223). The relaxed volume is 3.6% smaller. In the measured cell, the relaxed fractional coordinates put every atom but H within 0.09 Å of its measured place, and every H within 0.20 Å. A measured place of H is often rough, above all where it was found with X-rays, which hardly see H and put it too near the atom that it is bonded to.", "Measured: volume 12.06 Å³/atom (296 K, diffraction)."], "structure": {"cell": {"a": 11.184, "b": 3.77, "c": 14.458, "beta": 97.35}, "sites": [["K", "2e", 0, 0.0691, 0.25], ["K", "2f", 0.5, 0.6206, 0.25], ["C", "4g", 0.1452, 0.4379, 0.4237], ["C", "4g", 0.247, 0.3962, 0.3778], ["C", "4g", 0.2504, 0.1456, 0.5599], ["C", "4g", 0.3505, 0.2278, 0.4216], ["O", "4g", 0.0473, 0.4202, 0.889], ["O", "4g", 0.4462, 0.1712, 0.3863], ["N", "4g", 0.1521, 0.3049, 0.5143], ["N", "4g", 0.3468, 0.1139, 0.513], ["H", "4g", 0.0783, 0.3427, 0.5496], ["H", "4g", 0.2457, 0.5027, 0.3082], ["H", "4g", 0.4232, -0.0058, 0.5475], ["S", "4g", 0.2541, -0.0117, 0.6693]], "relaxed_in": "r²SCAN+rVV10", "before_relaxation": {"source": "a measured one from the Crystallography Open Database", "space_group": "P2/c", "cell": {"a": 11.232, "b": 3.869, "c": 14.557, "beta": 97.45}, "sites": [["K", "2e", 0, 0.0466, 0.25], ["K", "2f", 0.5, 0.5987, 0.25], ["C", "4g", 0.1454, 0.431, 0.4241], ["C", "4g", 0.2465, 0.3887, 0.3788], ["C", "4g", 0.2507, 0.1518, 0.5606], ["C", "4g", 0.3495, 0.227, 0.4221], ["O", "4g", 0.0474, 0.4347, 0.8892], ["O", "4g", 0.4453, 0.1701, 0.3876], ["N", "4g", 0.1532, 0.3067, 0.5147], ["N", "4g", 0.3462, 0.1168, 0.5134], ["H", "4g", 0.0914, 0.3309, 0.5433], ["H", "4g", 0.2452, 0.4701, 0.3186], ["H", "4g", 0.4095, 0.0196, 0.5416], ["S", "4g", 0.2553, 0.0028, 0.6695]]}}, "notes_on_the_results": {"notes": ["DFT reaches this structure both by itself and after a learned potential has taken the relaxation's first steps. No distortion of lower symmetry was looked for, except any that an order of spins or orbitals brings, so the crystal may be unstable against one.", "The relaxed crystal is itself among the listed phases, and the Materials Project or the COD lists a sample in its space group.", "No moments survive from a start with parallel spins.", "The band gap is direct, at Γ."]}, "run_times": {"relaxation_and_ground_state": ["The learned potential PET-MAD, first guess at the structure, which DFT may not use (52 atoms): 15 s on 4 vCPUs (Intel Xeon).", "r²SCAN+rVV10 single point, 3 runs (52 atoms): from 16 s to 20 s (both of those: 18 k-points, spin-polarised) on 16 vCPUs (AMD EPYC), summing to 55 s.", "r²SCAN+rVV10 relaxation, 2 runs (52 atoms, 8 steps): 21 s (15 k-points) and 23 s (18 k-points) on 16 vCPUs (AMD EPYC).", "r²SCAN+rVV10 single point with band energies, 2 runs (52 atoms, 18 k-points): 11 s (bands at 10 k-points) and 21 s (bands at 48 k-points) on 16 vCPUs (AMD EPYC).", "Together these used 36 vCPU-minutes."]}}